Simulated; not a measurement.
{"formula": "C12H11Br4NO2", "space_group": "P2_1", "property": "spin–orbit splittings at the band edges", "method": {"name": "r²SCAN with spin–orbit coupling", "program": "dft", "known_error": "In our tests on 11 semiconductors with no atom heavier than tellurium, r²SCAN's split-off energies were typically 5% under the measured ones (in Carrier and Wei, arXiv:cond-mat/0403409), while its gaps are usually too narrow, and its spin splittings have had only one test against measurement (Sakano et al., arXiv:1205.3005)."}, "notes": ["The bands, and so the gap, were made self-consistent with spin–orbit coupling, with no atom moved.", "Coordinates of k are in the reciprocal axes of the conventional cell.", "The remaining notes are on the crystal's structure and ground state.", "In a crystal of molecules, the gap in r²SCAN+rVV10 was typically 35 to 45% narrower than by G₀W₀ in our tests."], "structure": {"cell": {"a": 6.164, "b": 13.247, "c": 9.092, "beta": 106.71}, "sites": [["C", "2a", 0.006, 0, 0.2611], ["C", "2a", 0.1134, 0.3876, 0.3556], ["C", "2a", 0.1967, 0.0581, 0.2246], ["C", "2a", 0.205, 0.2053, 0.359], ["C", "2a", 0.2494, 0.0206, 0.0825], ["C", "2a", 0.2845, 0.3143, 0.3543], ["C", "2a", 0.3202, 0.7733, 0.4581], ["C", "2a", 0.3751, 0.1276, 0.4586], ["C", "2a", 0.3676, 0.7325, 0.3167], ["C", "2a", 0.3928, 0.6645, 0.4513], ["C", "2a", 0.4632, 0.3469, 0.2774], ["C", "2a", 0.4763, 0.8489, 0.5527], ["H", "2a", 0.0216, 0.5237, 0.6308], ["H", "2a", 0.0456, 0.9196, 0.2685], ["H", "2a", 0.0569, 0.2088, 0.4024], ["H", "2a", 0.0962, 0.0164, -0.0139], ["H", "2a", 0.1507, 0.5109, 0.831], ["H", "2a", 0.1429, 0.7864, 0.4489], ["H", "2a", 0.2621, 0.6074, 0.4385], ["H", "2a", 0.2953, 0.0927, 0.5395], ["H", "2a", 0.3224, 0.9451, 0.1036], ["H", "2a", 0.3701, 0.0709, 0.0533], ["H", "2a", 0.4687, 0.9228, 0.4996], ["O", "2a", 0.1427, 0.1637, 0.2093], ["O", "2a", 0.4004, 0.055, 0.3496], ["N", "2a", 0.0192, 0.9468, 0.6338], ["Br", "2a", 0.1197, 0.714, 0.1338], ["Br", "2a", 0.3619, 0.2737, 0.7341], ["Br", "2a", 0.3926, 0.7518, 0.8218], ["Br", "2a", 0.411, 0.4741, 0.171]], "relaxed_in": "r²SCAN+rVV10", "starting_structure": "a measured one from the Crystallography Open Database"}, "values": {"r²SCAN_gap_without_the_coupling_eV": 3.95, "r²SCAN_gap_with_the_coupling_eV": 3.93, "valence_top_at": "near k = (0.21, 0, 0.29)", "conduction_bottom_at": "near k = (0.46, 0, −0.04)", "valence_spin_splitting_meV": 25, "conduction_spin_splitting_meV": 2, "conduction_spin_splitting_coefficient_α_eV_Å": "under 0.05"}, "ground_state": {"method": "r²SCAN+rVV10", "program": "dft", "energy_above_hull_meV_per_atom": 377, "magnetic_order": "none"}, "notes_on_the_results": {"notes": ["Without the coupling, neither edge is a threefold level that lies clear of the other bands, so no split-off energy is given.", "Spins at the valence edge: the band's two branches lie 25 meV apart, with their spins roughly along [1 0 2]. The edge is a valley away from the k-points at which time reversal makes them meet, so it has no linear coefficient. Of such points the band comes nearest to the edge at the zone-boundary point k = (0.5, 0, −0.5), 12 meV lower, near which its branches part by 2αk, with α of 0.05 eV Å roughly along [3 0 1] and next to nothing across it.", "Spins at the conduction edge: the band's two branches lie 2.4 meV apart. The edge lies 0.060 Å⁻¹ from the zone-boundary point k = (0.5, 0, 0), where time reversal makes them meet, and under 1 meV lower than the band there. Near that point they have no splitting that is linear in k, or one with a coefficient under 0.05 eV Å. The fit gives about 0.030, which is too small to be resolved here."]}, "run_times": {"this_property": ["r²SCAN single point, 2 runs (60 atoms): 21 s (12 k-points) and 44 s (60 k-points) on 16 vCPUs (Intel Xeon).", "r²SCAN single point with band energies, 2 runs (60 atoms, 12 k-points): 56 s (bands at 51 k-points) and 66 s (bands at 69 k-points) on 16 vCPUs (Intel Xeon).", "r²SCAN+SOC single point with band energies (60 atoms, 12 k-points, with a search for the band edges over many further k-points): 6.0 min on 16 vCPUs (Intel Xeon).", "Together these used 2.4 vCPU-hours."]}}